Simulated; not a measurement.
{"formula": "Sc4GeS3", "space_group": "I4/mmm", "property": "plasma frequency and Fermi velocity", "method": {"name": "r²SCAN", "program": "The DFT code and BoltzTraP2 26.3.1", "known_error": "In our tests on 28 metals, its plasma frequencies missed the measured ones by 13% in the median and were mostly too high, most of all in the magnets Fe and FeSn, at 1.7 and 2.6 times the measured."}, "notes": ["BoltzTraP2 interpolated the bands from 330 irreducible k-points. The sums over the Fermi surface are at 300 K, without spin–orbit coupling. The plasma frequency is Drude's, unscreened. All electrons are taken to have one mean free path λ, which isn't calculated. Correlations that make electrons heavier are left out."], "structure": {"cell": {"a": 5.289, "c": 10.602}, "sites": [["Sc", "4c", 0, 0.5, 0], ["Sc", "4e", 0, 0, 0.2484], ["Ge", "2a", 0, 0, 0], ["S", "2b", 0, 0, 0.5], ["S", "4d", 0, 0.5, 0.25]], "relaxed_in": "r²SCAN", "starting_structure": "a calculated one from the Alexandria database"}, "values": {"plasma_frequency_eV": 4.54, "rms_fermi_velocity_1e5_m_per_s": 6.36, "resistivity_times_mean_free_path_1e-16_ohm_m2": 15.6, "lowest_plasma_frequency_eV": 4.27, "highest_plasma_frequency_eV": 4.67, "resistivity_times_mean_free_path_along_best_axis_1e-16_ohm_m2": 15.0, "resistivity_times_mean_free_path_along_worst_axis_1e-16_ohm_m2": 16.9}, "ground_state": {"method": "r²SCAN", "program": "dft", "energy_above_hull_meV_per_atom": 0, "magnetic_order": "none"}, "notes_on_the_results": {"notes": ["The plasma frequency is 4.67 eV in the ab plane and 4.27 along c, with a root mean square of 4.54.", "The resistivity times λ is 15.0 × 10⁻¹⁶ Ω m² in the ab plane and 16.9 along c, with a harmonic mean of 15.6."]}, "run_times": {"this_property": ["r²SCAN single point with band energies, 2 runs (8 atoms, 288 k-points): 13 s (bands at 66 k-points) and 16 s (bands at 153 k-points) on 4 vCPUs (AMD EPYC).", "r²SCAN single point with band energies, 3 runs (8 atoms, 288 k-points): from 8 s (bands at 330 k-points) to 13 s (bands at 320 k-points) on 16 vCPUs (AMD EPYC), summing to 31 s.", "BoltzTraP2, band interpolation and Boltzmann transport, 3 runs (8 atoms, 5 bands): from 5 s (330 irreducible k-points) to 6 s (153 irreducible k-points) on 4 vCPUs (Intel Xeon), summing to 17 s.", "Together these used 11 vCPU-minutes."]}}